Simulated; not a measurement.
{"formula": "K4In2Si8O21", "space_group": "P2_1/c", "property": "band gap", "method": {"name": "HSE06, without phonons or spin–orbit coupling, but for the values that name the coupling", "program": "dft", "known_error": "In our tests on crystals other than halides to which it gave 4 to 6 eV, HSE06 missed 14 measured band gaps by 0.4 eV on average, nearly always too narrow, and 28 edges of absorption by as much, either way."}, "notes": ["Coordinates of k are in the reciprocal axes of the conventional cell."], "structure": {"cell": {"a": 8.393, "b": 11.544, "c": 13.405, "beta": 128.36}, "sites": [["K", "4e", 0.2793, 0.1426, 0.7949], ["K", "4e", 0.2994, 0.5323, 0.8069], ["In", "4e", 0.24, 0.6668, 0.0408], ["Si", "4e", 0.1128, 0.6734, 0.2866], ["Si", "4e", 0.188, 0.542, 0.5042], ["Si", "4e", 0.2069, 0.1311, 0.4981], ["Si", "4e", 0.4759, 0.1639, 0.1653], ["O", "2a", 0, 0, 0], ["O", "4e", 0.0604, 0.1493, 0.5346], ["O", "4e", 0.0994, 0.5608, 0.3564], ["O", "4e", 0.1056, 0.1815, 0.3543], ["O", "4e", 0.1579, 0.7091, 0.8607], ["O", "4e", 0.2878, 0.0028, 0.5089], ["O", "4e", 0.2833, 0.6412, 0.2684], ["O", "4e", 0.297, 0.6534, 0.5905], ["O", "4e", 0.3476, 0.0654, 0.0549], ["O", "4e", 0.4122, 0.2118, 0.5938], ["O", "4e", 0.4608, 0.1535, 0.2778]], "relaxed_in": "r²SCAN", "starting_structure": "a measured one from the Crystallography Open Database"}, "values": {"band_gap_eV": 5.74, "gap_type": "indirect, but nearly direct", "valence_top_at": "zone-boundary point k = (0.5, 0, 0)", "conduction_bottom_at": "Γ", "least_direct_gap_eV": 5.76, "least_direct_gap_at": "Γ", "band_gap_with_spin_orbit_eV": 5.75}, "ground_state": {"method": "r²SCAN", "program": "dft", "energy_above_hull_meV_per_atom": 0, "band_gap_eV": 4.59, "magnetic_order": "none"}, "notes_on_the_results": {"notes": ["The gap with spin–orbit coupling is HSE06's, plus the 0.01 eV that the coupling adds to the gap in r²SCAN on this structure."]}, "run_times": {"this_property": ["HSE06 single point with band energies (70 atoms, 6 k-points, bands at 6 k-points): 51 s on 32 vCPUs (AMD EPYC).", "r²SCAN+SOC single point with band energies (70 atoms, 12 k-points, with a search for the band edges over many further k-points): 64 s on 16 vCPUs (AMD EPYC).", "Together these used 44 vCPU-minutes.", "Of these, the runs added for a study of the band edges with spin–orbit coupling (methods run: r²SCAN+SOC) used 17 vCPU-minutes.", "A calculation may also rest on runs that weren't added for it."]}}